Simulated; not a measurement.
{"material": "amorphous Hf₀.₉Si₀.₁O₂ on 4H-SiC", "family": "amorphous insulators on GaN and silicon carbide", "design": {"channel": "4H-SiC", "host": "Hf", "guest": "Si", "share": 0.1, "nitrogen": 0}, "what": "one cell of amorphous Hf₀.₉Si₀.₁O₂", "formula": "Hf30O66Si3", "method": "Quenched from the melt with the learned potential PET-MAD, which also gave the vibrations, and relaxed with its cell in r²SCAN (our DFT code). The gap with vibrations is from one snapshot, so its difference from the gap at rest is noisy. A gap is at Γ. It passes over one filled level for every 20 anions, and up to as many empty ones that are spread over fewer than ten atoms. The optical permittivity is from r²SCAN in VASP.", "check_against_measurements": {"summary": "Barriers for holes were compared with 18 photoemission values from three groups, mostly of simple oxides on GaN. A change of insulator within one group's values was 0.63 eV off, against 1.03 eV for predicting no change, but among the metal oxides alone it was hardly better than predicting no change. Barriers for electrons failed the same check (1.6 eV off, no better than no change), and oxynitrides, the interface's own dipole and the other properties are unchecked.", "properties": {"barrier for holes": {"bar": "missed, with an error in a change of 0.63 eV, where 0.5 was allowed and predicting no change gives 1.03", "least_change_taken_as_resolved": "0.65 eV"}}, "failed": {"barrier for electrons": "an error in a change of 1.63 eV, against a bar of 0.50 and 1.60 for predicting no change"}}, "known_limit": "Against 12 measured cases on GaN and SiC, ten of this method's conduction edges were within about 0.8 eV, as often high as low. MgO's was about 3 eV too low, and that of an oxide of Al and Ti 1.5 eV too high. So a change in the barrier for electrons between insulators was no better than predicting none.", "caveats": ["By our own rule, a cell is partly crystallised if its cations' strongest Bragg peak is over half a perfect crystal's. Glassy ones have 0.15 to 0.4 of it, and some lie between.", "The hybrid's gaps of these glasses can miss those of real films by about 2 eV either way. Silica's is 9.9 eV against a measured 8.9 (Afanas'ev and Stesmans, 2000), and MgO's barriers on GaN are 2.3 eV for holes and 0.1 for electrons, against a measured 1.2 and 2.8 (Supardan and colleagues, 2019)."], "quench_ps": 13.8, "partly_crystallised": false, "density_g_cm3": 7.802, "optical_permittivity_zz": 3.633, "gap_ev": {"r2scan": 4.929, "hse06": 6.031, "dielectric_dependent_pbe0": 7.033, "dielectric_dependent_pbe0_with_vibrations": 6.776}, "cations": {"Hf": {"anions_around": 6.133, "median_bond_angstrom": 2.09}, "Si": {"anions_around": 4.0, "median_bond_angstrom": 1.627}}, "largest_force_left_ev_angstrom": 0.046, "structure_from_learned_potential": {"lattice_angstrom": [[11.139, 0.0, 0.0], [0.0, 11.139, 0.0], [0.0, 0.0, 11.139]], "sites_fractional": [["O", 0.7815, 0.9527, 0.2506], ["Hf", 0.1952, 0.0774, 0.8879], ["Hf", 0.1586, 0.1368, 0.182], ["O", 0.4902, 0.6724, 0.3545], ["O", 0.1086, 0.3414, 0.4555], ["O", 0.7911, 0.2147, 0.7337], ["O", 0.8877, 0.4226, 0.3193], ["Hf", 0.3431, 0.1294, 0.4494], ["O", 0.5313, 0.3684, 0.6115], ["O", 0.463, 0.5208, 0.7484], ["Hf", 0.246, 0.4615, 0.4701], ["O", 0.8224, 0.3045, 0.1238], ["O", 0.6123, 0.6058, 0.1348], ["O", 0.2887, 0.7729, 0.2733], ["O", 0.2266, 0.3487, 0.7547], ["Hf", 0.1975, 0.9485, 0.6335], ["O", 0.4874, 0.7752, 0.5707], ["O", 0.8257, 0.8796, 0.8046], ["Hf", 0.9676, 0.2665, 0.3728], ["O", 0.7845, 0.3739, 0.5807], ["O", 0.2659, 0.5724, 0.8699], ["Hf", 0.1362, 0.2474, 0.622], ["O", 0.6263, 0.1244, 0.2458], ["O", 0.8791, 0.9835, 0.4536], ["Hf", 0.9552, 0.4274, 0.1217], ["O", 0.1126, 0.1044, 0.7304], ["O", 0.177, 0.0955, 0.5174], ["O", 0.0628, 0.6591, 0.7847], ["Hf", 0.4073, 0.3297, 0.7624], ["O", 0.779, 0.2207, 0.3896], ["Hf", 0.3444, 0.7478, 0.4496], ["Si", 0.5126, 0.5155, 0.6098], ["O", 0.3356, 0.1857, 0.8545], ["O", 0.188, 0.6301, 0.4202], ["O", 0.559, 0.9216, 0.7662], ["O", 0.9249, 0.5938, 0.5231], ["O", 0.238, 0.7726, 0.6017], ["Hf", 0.6757, 0.8346, 0.8797], ["O", 0.9437, 0.7754, 0.2019], ["O", 0.5093, 0.1663, 0.0192], ["O", 0.6351, 0.5742, 0.556], ["Hf", 0.8527, 0.9221, 0.6357], ["Hf", 0.1153, 0.4848, 0.8052], ["O", 0.3482, 0.9416, 0.4783], ["O", 0.5292, 0.352, 0.1564], ["Hf", 0.631, 0.9767, 0.1349], ["Hf", 0.6903, 0.2948, 0.2384], ["O", 0.3293, 0.9982, 0.9895], ["Hf", 0.1896, 0.739, 0.8933], ["Si", 0.4481, 0.2919, 0.0487], ["O", 0.0067, 0.1126, 0.2874], ["Hf", 0.7757, 0.6883, 0.162], ["O", 0.5948, 0.9129, 0.4182], ["O", 0.3194, 0.4482, 0.3013], ["Hf", 0.7909, 0.5094, 0.4504], ["O", 0.6366, 0.4369, 0.341], ["O", 0.0893, 0.5435, 0.2066], ["O", 0.1808, 0.9024, 0.8209], ["O", 0.9935, 0.3585, 0.728], ["O", 0.3637, 0.0121, 0.6981], ["Hf", 0.4483, 0.5943, 0.9283], ["Hf", 0.5017, 0.5277, 0.2429], ["O", 0.5971, 0.6755, 0.8816], ["Hf", 0.647, 0.2234, 0.6212], ["O", 0.7009, 0.0432, 0.5933], ["Hf", 0.6322, 0.7415, 0.4597], ["O", 0.4566, 0.387, 0.9318], ["Hf", 0.2292, 0.4415, 0.1409], ["Hf", 0.1139, 0.7145, 0.2504], ["O", 0.7512, 0.6608, 0.3449], ["Hf", 0.3173, 0.8632, 0.1149], ["Hf", 0.0702, 0.6871, 0.5705], ["Hf", 0.5103, 0.9542, 0.5952], ["O", 0.5222, 0.1314, 0.5017], ["O", 0.0866, 0.4375, 0.9902], ["O", 0.0558, 0.8093, 0.4007], ["O", 0.375, 0.5433, 0.0978], ["Hf", 0.9648, 0.9311, 0.301], ["O", 0.7543, 0.7947, 0.5788], ["O", 0.148, 0.952, 0.1966], ["Hf", 0.4726, 0.0566, 0.8722], ["O", 0.1513, 0.5233, 0.6199], ["O", 0.3072, 0.1453, 0.2842], ["O", 0.0874, 0.3115, 0.2123], ["O", 0.3964, 0.5496, 0.5276], ["Hf", 0.7158, 0.0455, 0.398], ["O", 0.0973, 0.1348, 0.0152], ["O", 0.1606, 0.7511, 0.0667], ["O", 0.4826, 0.8976, 0.1692], ["O", 0.3113, 0.288, 0.5521], ["O", 0.5381, 0.1913, 0.7572], ["O", 0.368, 0.7591, 0.963], ["O", 0.8616, 0.5661, 0.0754], ["Si", 0.8828, 0.2958, 0.6592], ["O", 0.6241, 0.994, 0.959], ["O", 0.9564, 0.216, 0.558], ["O", 0.7201, 0.8235, 0.061], ["O", 0.3054, 0.2855, 0.0877], ["O", 0.0249, 0.866, 0.6271]]}, "structure_after_r2scan": {"lattice_angstrom": [[10.863, -0.255, 0.115], [-0.255, 11.593, -0.028], [0.115, -0.028, 10.983]], "sites_fractional": [["O", 0.7992, 0.9693, 0.2417], ["Hf", 0.1867, 0.0675, 0.8918], ["Hf", 0.163, 0.1508, 0.1842], ["O", 0.4789, 0.6675, 0.3571], ["O", 0.1249, 0.3326, 0.4656], ["O", 0.7827, 0.2289, 0.7322], ["O", 0.8903, 0.417, 0.321], ["Hf", 0.3475, 0.1207, 0.4526], ["O", 0.5516, 0.3639, 0.6091], ["O", 0.4771, 0.5094, 0.7521], ["Hf", 0.2389, 0.4757, 0.4703], ["O", 0.8079, 0.3082, 0.1239], ["O", 0.603, 0.6028, 0.123], ["O", 0.2818, 0.7713, 0.2609], ["O", 0.2331, 0.3596, 0.7485], ["Hf", 0.1903, 0.9447, 0.6331], ["O", 0.4789, 0.7779, 0.5657], ["O", 0.8258, 0.8956, 0.8121], ["Hf", 0.9703, 0.2698, 0.3809], ["O", 0.8133, 0.3858, 0.5738], ["O", 0.2718, 0.5806, 0.8643], ["Hf", 0.1445, 0.2339, 0.6309], ["O", 0.6296, 0.1197, 0.2441], ["O", 0.8865, 0.9795, 0.4547], ["Hf", 0.9459, 0.4289, 0.1259], ["O", 0.1034, 0.0926, 0.7341], ["O", 0.1738, 0.0852, 0.5185], ["O", 0.0612, 0.6541, 0.7876], ["Hf", 0.411, 0.3193, 0.7558], ["O", 0.7688, 0.2218, 0.4051], ["Hf", 0.3366, 0.764, 0.4381], ["Si", 0.523, 0.5019, 0.6118], ["O", 0.3245, 0.1806, 0.8458], ["O", 0.1877, 0.6339, 0.422], ["O", 0.5543, 0.9248, 0.7681], ["O", 0.9247, 0.6131, 0.5], ["O", 0.2352, 0.7768, 0.5998], ["Hf", 0.669, 0.8438, 0.881], ["O", 0.9379, 0.7784, 0.2087], ["O", 0.5058, 0.1774, 0.0093], ["O", 0.641, 0.5748, 0.5556], ["Hf", 0.8496, 0.9237, 0.6365], ["Hf", 0.1208, 0.4854, 0.8053], ["O", 0.3511, 0.9406, 0.4662], ["O", 0.523, 0.351, 0.1598], ["Hf", 0.6383, 0.9741, 0.1381], ["Hf", 0.6775, 0.2898, 0.2439], ["O", 0.3299, 0.998, 0.9822], ["Hf", 0.1927, 0.7397, 0.8927], ["Si", 0.4441, 0.2944, 0.046], ["O", 0.012, 0.1212, 0.3], ["Hf", 0.7699, 0.6875, 0.1553], ["O", 0.6093, 0.9038, 0.4129], ["O", 0.3152, 0.4515, 0.3007], ["Hf", 0.7912, 0.5108, 0.4445], ["O", 0.6342, 0.4368, 0.3408], ["O", 0.0871, 0.5411, 0.2096], ["O", 0.1759, 0.8968, 0.822], ["O", 0.0017, 0.3519, 0.7392], ["O", 0.363, 0.008, 0.6888], ["Hf", 0.453, 0.5925, 0.929], ["Hf", 0.497, 0.5247, 0.2468], ["O", 0.5989, 0.6845, 0.8742], ["Hf", 0.6531, 0.2198, 0.6059], ["O", 0.7055, 0.0405, 0.5951], ["Hf", 0.6297, 0.7373, 0.4621], ["O", 0.4522, 0.3857, 0.9308], ["Hf", 0.2231, 0.4394, 0.1387], ["Hf", 0.1032, 0.7091, 0.249], ["O", 0.7408, 0.6573, 0.3366], ["Hf", 0.3149, 0.8704, 0.1119], ["Hf", 0.067, 0.6867, 0.5845], ["Hf", 0.5146, 0.9502, 0.5928], ["O", 0.5335, 0.1179, 0.4911], ["O", 0.0854, 0.4385, 0.9923], ["O", 0.0743, 0.821, 0.3945], ["O", 0.3722, 0.54, 0.0966], ["Hf", 0.9813, 0.9364, 0.299], ["O", 0.7412, 0.7979, 0.5915], ["O", 0.1552, 0.9692, 0.1946], ["Hf", 0.4742, 0.0631, 0.8689], ["O", 0.1389, 0.5277, 0.6201], ["O", 0.3119, 0.1601, 0.2904], ["O", 0.0821, 0.3151, 0.2149], ["O", 0.402, 0.5167, 0.5321], ["Hf", 0.7247, 0.0436, 0.3955], ["O", 0.0927, 0.1328, 0.0198], ["O", 0.1473, 0.7574, 0.0647], ["O", 0.4776, 0.907, 0.1777], ["O", 0.3291, 0.2536, 0.5772], ["O", 0.5366, 0.1851, 0.744], ["O", 0.3702, 0.7595, 0.9686], ["O", 0.8612, 0.5653, 0.0815], ["Si", 0.8892, 0.3014, 0.6616], ["O", 0.6207, 0.999, 0.9643], ["O", 0.9586, 0.2136, 0.5651], ["O", 0.713, 0.8239, 0.0642], ["O", 0.2971, 0.2852, 0.0894], ["O", 0.017, 0.8559, 0.6311]]}, "run_times": ["r²SCAN and HSE06 on the channel's crystal in our DFT code (8 atoms): 8 s on 16 vCPUs (Intel Xeon).", "melt, quench and vibrations of the glass with PET-MAD, 6 runs (99 atoms): 1,576 to 2,757 s each on 4 vCPUs (AMD EPYC).", "r²SCAN relaxation of the glass in our DFT code, 6 runs (99 atoms): 158 to 299 s each on 16 vCPUs (AMD EPYC, Intel Xeon).", "levels of the glass in our DFT code, once with HSE06 and twice with dielectric-dependent PBE0, 6 runs (99 atoms): 419 to 753 s each on 16 vCPUs (AMD EPYC, Intel Xeon).", "melt and quench of the insulator on the channel with PET-MAD, 10 runs (273 atoms): 605 to 1,688 s each on 16 vCPUs (AMD EPYC, Intel Xeon).", "r²SCAN relaxation of the stack in our DFT code, 10 runs (369 atoms): 255 to 599 s each on 16 vCPUs (Intel Xeon)."]}